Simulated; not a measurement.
{"material": "amorphous La₅₉Si₃₆Al₅ oxynitride with 21% N", "nominal_atomic_percent": {"Al": 1.98, "La": 23.41, "N": 12.67, "O": 47.66, "Si": 14.28}, "how_its_cells_were_made": "The learned potential PET-MAD-S 1.6 cooled 6 melts of about 100 atoms (starting temperature 3900 to 4100 K) at 85 to 90 K/ps, with its pressure corrected to DFT's, to 45% of their starting temperature, and then to 300 K in a few ps. VASP, in r²SCAN+rVV10 without spin, then relaxed each glass's atoms and volume at 0 K. Springs kept the hot anions from pairing. So fast a quench leaves more disorder than a real glass has, and the composition may really crystallise or unmix.", "cells": 6, "density": {"method": "The volume that VASP's r²SCAN+rVV10 gave after the learned potential's quench.", "known_error": "It was 4% from the measured density (root mean square) in 45 oxide glasses and dense films.", "g_per_cm3": 5.15}, "thermal_conductivity": {"method": "Calculated by the harmonic theory of Allen and Feldman, in r²SCAN+rVV10 without spin, by our plane-wave PAW DFT code. That relaxed each cell's atoms again at its volume, to 0.003 eV/Å, and found its force constants by perturbation theory, at 500 eV and Γ. They were interpolated to 4×4×4 wavevectors, with the long-ranged forces of the Born charges. A mode's diffusivity sums its couplings to the others by the heat flux, and we gave that sum's delta function a Gaussian's standard deviation of 0.99 to 1.1 meV, which is four spacings of the lower half of the modes. The modes have Bose–Einstein statistics, and the structure is frozen at every temperature. Anharmonicity, the long free paths of sound waves, any electrons' heat and a film's interfaces are left out.", "known_error": "It usually reads low, and it failed its check on films. For about 55 bulk oxide glasses at room temperature, it gave a median 0.8 of the measured value, and 0.65 to 1.1 for eight in ten. About a quarter of those were measured as diffusivities, which we multiplied by our own heat capacities. For 19 oxide and nitride films the median was 0.8 too, but that range was 0.5 to 1.6, and it predicted the changes between one laboratory's films no better than assuming none. In–Zn and In–Ga–Zn oxides read 0.45 to 0.75, and no oxide of Hf or Zr could be checked. Other temperatures are nearly unchecked, and the cold values can be much lower still, as Si₃N₄'s was at 100 K.", "numerical_tests": "In tests on three to fourteen oxide cells each, other k-points, a higher cutoff or HSE06 moved the value at 300 K by under 2%. Twice the atoms moved Al₂O₃'s by 2%, and SiO₂'s by −1 ± 8%. VASP's force constants, with our own sum, agreed within 3% in two cells.", "cautions": ["Some of these results are doubtful; see the notes after them."], "at_300_k_w_per_m_k": 0.657, "its_standard_error_over_the_cells": 0.01, "by_cell_at_300_k_w_per_m_k": {"1": 0.665, "2": 0.607, "3": 0.645, "4": 0.654, "5": 0.7, "6": 0.67}, "thermal_diffusivity_at_300_k_mm2_per_s": 0.324, "by_temperature_w_per_m_k": {"100 K": 0.365, "150 K": 0.482, "200 K": 0.562, "250 K": 0.618, "300 K": 0.657, "400 K": 0.706, "500 K": 0.734, "600 K": 0.751}, "notes_on_the_results": {"cautions": ["In cells 1, 4 and 6, some interpolated modes away from Γ are imaginary, and are left out."]}}, "minimum_thermal_conductivity": {"method": "Cahill and Pohl's formula, for comparison, with the speeds of sound from Voigt's averages of VASP's r²SCAN+rVV10 elastic constants. For those a learned potential proposed how the ions follow a strain.", "known_error": "For about 75 oxides and nitrides, the value at 300 K was a median 1.0 times the measured one, and 0.7 to 1.6 for eight in ten. Such cells' Young's moduli average about a fifth under the measured ones, so the speeds are probably a tenth low.", "longitudinal_and_transverse_speeds_km_per_s": [4.76, 2.45], "at_300_k_w_per_m_k": 0.81, "at_high_temperature_w_per_m_k": 0.89}, "thermodynamics": {"method": "Our harmonic sums over the same r²SCAN+rVV10 modes of our DFT code, at constant volume.", "known_error": "They weren't checked against measurements. They leave out anharmonicity, expansion, the glass transition and the configurational entropy.", "heat_capacity_j_per_g_k": {"100 K": 0.181, "150 K": 0.258, "200 K": 0.316, "250 K": 0.36, "300 K": 0.393, "400 K": 0.44, "500 K": 0.468, "600 K": 0.487}, "vibrational_entropy_at_300_k_j_per_k_and_mole_of_atoms": 20.9, "zero_point_energy_mev_per_atom": 73.1}, "vibrations": {"method": "Our sums over the same harmonic r²SCAN+rVV10 modes and Allen–Feldman diffusivities of our DFT code, with the cells pooled. A participation ratio is 1 where all atoms share a mode's energy equally.", "known_error": "They weren't checked against measurements. In four cells of various glasses, VASP's wavenumbers agreed within about 5 cm⁻¹ (root mean square). So small a cell describes the lowest band poorly, and overstates a localised mode's participation ratio.", "columns": ["per cent of the modes", "their mean diffusivity in mm²/s", "per cent of the conductivity at 300 K", "their mean participation ratio at Γ", "per cent of the infrared intensity at Γ, by the Born charges of every cell"], "by_wavenumber_per_cm": {"0 to 100": [12.0, 0.53, 26.6, 0.21, 1.7], "100 to 200": [19.4, 0.344, 27.0, 0.32, 10.7], "200 to 300": [15.7, 0.271, 16.0, 0.38, 15.6], "300 to 400": [12.4, 0.293, 12.2, 0.31, 11.0], "400 to 500": [11.0, 0.335, 10.7, 0.36, 11.7], "500 to 600": [8.0, 0.24, 4.8, 0.31, 6.1], "600 to 700": [3.3, 0.055, 0.4, 0.12, 3.1], "700 to 800": [3.9, 0.067, 0.4, 0.09, 7.4], "800 to 900": [6.8, 0.105, 0.9, 0.11, 15.7], "900 to 1000": [5.6, 0.169, 0.9, 0.12, 12.9], "1000 to 1100": [1.5, 0.081, 0.1, 0.04, 3.1], "1100 to 1200": [0.3, 0.023, 0.0, 0.02, 0.8], "1200 to 1300": [0.1, 0.018, 0.0, 0.01, 0.2]}}, "dielectric_response": {"method": "Perturbation theory in r²SCAN+rVV10 by our DFT code, on a shifted 2×2×2 mesh, with the ions' part from the harmonic modes at Γ. One soft mode can dominate that part in a cell, so these are medians over every cell.", "known_error": "These weren't themselves checked against measurements. In 356 oxide cells both constants were a median 2% above those of a method in VASP, whose static constant erred by about 25% against measured oxides. That one was 1.6 to 1.8 times too high for five of nine films with much La or Zr, and only 0.4 to 0.6 of the four highest measured constants, those of Nb₂O₅, SrTa₂O₆, LaLuO₃ and a bismuth borate.", "electronic_dielectric_constant": 3.95, "static_dielectric_constant": 20.0, "mean_born_charges_e": {"Al": 2.69, "La": 4.03, "N": -2.65, "O": -2.3, "Si": 3.06}}, "run_times": ["r²SCAN+rVV10 relaxation, perturbation theory with a field and Allen–Feldman sums in our DFT code, 6 runs (96 to 103 atoms): 408 to 673 s each on 16 vCPUs (AMD EPYC)."]}